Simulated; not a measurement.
{"formula": "Na3GaS3", "space_group": "P2_1/c", "property": "dielectric response", "method": {"name": "r²SCAN perturbation theory, at 0 K", "program": "dft", "known_error": "In our tests against measurements, in r²SCAN, electronic permittivities of main-group and closed-shell compounds were typically 4% too high (65 crystals), and static ones under 20 were 4% off (85, mostly measured at room temperature)."}, "notes": ["The indices and the reflectance, at normal incidence, hold well below the gap and above the vibrations, and the polarisability is by Clausius and Mossotti's relation. A single permittivity is a mean over directions, and the single index and the reflectance follow from the mean electronic permittivity. The principal indices are listed lowest first, and the birefringence is their spread.", "Tensors have x along a and y in the plane of a and b, and a Born tensor is that of the atom at its site's listed position, with a row for each direction of the field. An element's sites are numbered in the structure's order.", "The listed frequencies are harmonic, at Γ and transverse, with each degenerate set given once. Stability away from Γ wasn't calculated.", "The remaining notes are on the crystal's structure and ground state.", "The gap in r²SCAN is typically 20 to 30% too narrow, by our tests."], "values": {"static_permittivity": 9.65, "electronic_permittivity": 3.66, "ionic_permittivity": 5.98, "refractive_index": 1.91, "principal_refractive_indices": [1.892, 1.923, 1.927], "birefringence": 0.035, "reflectance_below_the_gap": 0.098, "electronic_polarisability_Å3_per_formula_unit": 17.6, "static_permittivity_tensor": [[11.3, 0, -1.74], [0, 8.23, 0], [-1.74, 0, 9.44]], "electronic_permittivity_tensor": [[3.7, 0, -0.01], [0, 3.58, 0], [-0.01, 0, 3.7]], "born_charges_e": [{"site": "Na1", "mean": 1.1, "tensor": [[0.94, -0.05, 0.22], [-0.02, 1.17, -0.02], [0.22, -0.07, 1.2]]}, {"site": "Na2", "mean": 1.09, "tensor": [[1.23, 0.02, -0.12], [-0.05, 0.92, 0.07], [-0.11, 0.09, 1.11]]}, {"site": "Na3", "mean": 1.19, "tensor": [[1.21, -0.04, -0.09], [-0.04, 1.27, 0.06], [-0.09, -0.06, 1.08]]}, {"site": "Ga", "mean": 2.19, "tensor": [[2.27, -0.36, 0.01], [-0.36, 1.97, -0.53], [0, -0.56, 2.32]]}, {"site": "S1", "mean": -1.85, "tensor": [[-2.42, -0.4, 0.06], [-0.4, -1.59, 0], [-0.04, -0.06, -1.53]]}, {"site": "S2", "mean": -1.87, "tensor": [[-1.75, -0.1, 0.33], [-0.07, -1.58, 0.4], [0.44, 0.37, -2.27]]}, {"site": "S3", "mean": -1.85, "tensor": [[-1.47, -0.04, -0.42], [-0.06, -2.17, -0.03], [-0.41, -0.09, -1.91]]}], "infrared_active_frequencies_cm-1": [53, 54, 66, 72, 88, 92, 99, 102, 109, 114, 120, 121, 125, 129, 137, 137, 153, 155, 155, 164, 172, 177, 179, 179, 190, 194, 202, 211, 213, 223, 223, 291, 297, 338, 351, 357, 359, 370, 380], "permittivity_that_each_adds": [0.59, 0.02, 0.0, 0.73, 0.0, 0.53, 0.33, 0.0, 0.08, 0.15, 0.01, 0.05, 0.02, 0.05, 0.06, 0.08, 0.52, 0.03, 0.41, 0.01, 0.0, 0.03, 0.23, 0.66, 0.17, 0.24, 0.02, 0.0, 0.02, 0.18, 0.02, 0.18, 0.04, 0.14, 0.05, 0.07, 0.01, 0.24, 0.0], "other_optical_frequencies_cm-1": [52, 62, 66, 66, 72, 91, 93, 101, 102, 111, 116, 117, 117, 128, 128, 133, 138, 145, 147, 158, 158, 163, 165, 170, 175, 182, 184, 191, 196, 202, 204, 217, 221, 223, 271, 272, 358, 360, 371, 376, 379, 393], "highest_polar_longitudinal_frequency_cm-1": 410}, "structure": {"cell": {"a": 7.17, "b": 6.903, "c": 14.47, "beta": 118.94}, "sites": [["Na", "4e", 0.0672, 0.0365, 0.29], ["Na", "4e", 0.2722, 0.5044, 0.6104], ["Na", "4e", 0.3076, 0.0043, 0.6012], ["Ga", "4e", 0.332, 0.6416, 0.4168], ["S", "4e", 0.0491, 0.7447, 0.9258], ["S", "4e", 0.3431, 0.7417, 0.2725], ["S", "4e", 0.3538, 0.1969, 0.9302]], "relaxed_in": "r²SCAN", "starting_structure": "a calculated one from the Materials Project"}, "ground_state": {"method": "r²SCAN", "program": "dft", "energy_above_hull_meV_per_atom": 0, "magnetic_order": "none"}, "notes_on_the_results": {"notes": ["Of the 5.98 that the ions add to the mean permittivity, 0.73 comes from the vibration at 72 cm⁻¹ (kinetic energy 50% S, 30% Na and 20% Ga), 0.66 from that at 179 cm⁻¹ (76% Na and 18% S) and 0.59 from that at 53 cm⁻¹ (42% S, 33% Ga and 25% Na). The polar vibrations' mean frequency, weighted by what each adds and taken over inverse squares, is 101 cm⁻¹.", "The lowest optical vibration's kinetic energy is 46% S, 33% Na and 21% Ga, and the highest one's 69% S and 28% Ga.", "The structure's symmetry forbids piezoelectricity."]}, "run_times": {"this_property": ["r²SCAN DFPT Γ-point phonons, permittivity and Born charges with their ground state (28 atoms, 18 k-points, further k-points of its own for the field's response): 78 s on 16 vCPUs (AMD EPYC)."]}}